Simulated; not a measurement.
{"formula": "SrAu11Zn", "space_group": "C2/m", "property": "plasma frequency and Fermi velocity", "method": {"name": "r²SCAN", "program": "The DFT code and BoltzTraP2 26.3.1", "known_error": "In our tests on 28 metals, its plasma frequencies missed the measured ones by 13% in the median and were mostly too high, most of all in the magnets Fe and FeSn, at 1.7 and 2.6 times the measured."}, "notes": ["BoltzTraP2 interpolated the bands from 5392 irreducible k-points. The sums over the Fermi surface are at 300 K, without spin–orbit coupling. The plasma frequency is Drude's, unscreened. All electrons are taken to have one mean free path λ, which isn't calculated. Correlations that make electrons heavier are left out."], "structure": {"cell": {"a": 5.524, "b": 13.374, "c": 7.076, "beta": 109.22}, "sites": [["Sr", "2a", 0, 0, 0], ["Au", "2c", 0, 0, 0.5], ["Au", "4e", 0.25, 0.25, 0], ["Au", "8j", 0.0871, 0.3936, 0.2235], ["Au", "8j", 0.156, 0.1741, 0.3518], ["Zn", "2d", 0, 0.5, 0.5]], "relaxed_in": "r²SCAN", "starting_structure": "a calculated one from the Alexandria database"}, "values": {"plasma_frequency_eV": 5.43, "rms_fermi_velocity_1e5_m_per_s": 8.91, "resistivity_times_mean_free_path_1e-16_ohm_m2": 15.6, "lowest_plasma_frequency_eV": 4.84, "highest_plasma_frequency_eV": 5.87, "resistivity_times_mean_free_path_along_best_axis_1e-16_ohm_m2": 13.9, "resistivity_times_mean_free_path_along_worst_axis_1e-16_ohm_m2": 18.6}, "ground_state": {"method": "r²SCAN", "program": "dft", "energy_above_hull_meV_per_atom": 9, "magnetic_order": "none"}, "notes_on_the_results": {"notes": ["The plasma frequency is 5.87 eV at 5° from [10−1], 5.53 along b and 4.84 at 20° from [101], with a root mean square of 5.43. On their own k-mesh, these sums have 0.27 states per eV and atom at the Fermi level.", "The resistivity times λ is 13.9 × 10⁻¹⁶ Ω m² at 4° from [10−1], 15.1 along b and 18.6 at 19° from [101], with a harmonic mean of 15.6."]}, "run_times": {"this_property": ["r²SCAN single point with band energies, 17 runs (13 atoms, 240 k-points): from 26 s (bands at 114 k-points) to 60 s (bands at 320 k-points) on 16 vCPUs (AMD EPYC), summing to 11 min.", "BoltzTraP2, band interpolation and Boltzmann transport, 4 runs (13 atoms, 5 bands): from 8 s (114 irreducible k-points) to 18 s (1,845 irreducible k-points) on 4 vCPUs (AMD EPYC), summing to 48 s.", "BoltzTraP2, band interpolation and Boltzmann transport (13 atoms, 5 bands, 5,392 irreducible k-points): 68 s on 32 vCPUs (AMD EPYC).", "Together these used 3.6 vCPU-hours."]}}